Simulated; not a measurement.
{"formula": "La3ScO6", "space_group": "R-3", "property": "effective masses", "method": {"name": "r²SCAN without spin–orbit coupling or phonons, as the bare bands' conductivity masses, averaged over each edge's carriers at 300 K", "program": "The DFT code and BoltzTraP2 26.3.1"}, "notes": ["A carrier's mass is the harmonic mean over directions.", "The distance to the next band is the least at one k-point, among the states within 0.1 eV of the edge.", "The remaining notes are on the crystal's structure and ground state.", "The gap in r²SCAN is typically 20 to 30% too narrow, by our tests."], "caution": "Some of these results are doubtful; see the notes after them.", "structure": {"cell": {"a": 10.007, "c": 11.427}, "sites": [["La", "18f", 0.0406, 0.2668, 0.2045], ["Sc", "3a", 0, 0, 0], ["Sc", "3b", 0, 0, 0.5], ["O", "18f", 0.027, 0.1814, 0.8865], ["O", "18f", 0.0309, 0.2025, 0.4056]], "relaxed_in": "r²SCAN", "starting_structure": "a calculated one from the Materials Project"}, "values": {"electron_mass_mₑ": 0.88, "electron_masses_by_direction_mₑ": {"in the ab plane": 0.92, "along c": 0.81}, "electron_density_of_states_mass_mₑ": 0.8, "effective_density_of_conduction_states_at_300_K_per_cm3": 1.8e+19, "conduction_bottom_at": "Γ", "distance_to_the_next_conduction_band_eV": 0.1, "hole_mass_mₑ": 5.8, "hole_masses_by_direction_mₑ": {"in the ab plane": 5.4, "along c": 6.7}, "hole_density_of_states_mass_mₑ": 12, "effective_density_of_valence_states_at_300_K_per_cm3": 1e+21, "valence_top_at": "Γ", "distance_to_the_next_valence_band_eV": 0.0}, "ground_state": {"method": "r²SCAN", "program": "dft", "energy_above_hull_meV_per_atom": 44, "magnetic_order": "none"}, "notes_on_the_results": {"notes": ["The remaining notes are on the crystal's structure and ground state.", "Learned potentials relaxed some other structures of this formula and put them higher, and DFT didn't calculate them, so one may still be lower."], "on_the_method": {"known_error": "We have no test on bands as narrow as its holes', whose masses depend strongly on the functional, and whose real carriers often hop as small polarons, while in our tests the electrons' masses of 12 semiconductors were 8% off HSE06's."}}, "run_times": {"this_property": ["r²SCAN single point with band energies, 5 runs (20 atoms, 32 k-points): from 7 s (bands at 32 k-points) to 50 s (bands at 320 k-points) on 16 vCPUs, summing to 2.5 min.", "r²SCAN single point with band energies (20 atoms, 32 k-points, bands at 1 k-point): 8 s on 4 vCPUs (AMD EPYC).", "BoltzTraP2, band interpolation and Boltzmann transport (20 atoms, 11 bands, 404 irreducible k-points): 5 s on 4 vCPUs (Intel Xeon).", "Together these used 41 vCPU-minutes."]}}